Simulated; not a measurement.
{"step": "NH3* → NH2* + H*", "covered_by": "C6H6*, 2 in the cell, or 1.1 a nm²", "abbreviations": {"C6H6": "benzene, C6H6"}, "face": "Mo(110)", "about": "Part of a network of reactions for the thermal atomic layer deposition of Mo on itself. The slab was cut from the crystal at rev-vdW-DF2's lattice (a = 3.149 Å), and is 6.7 Å thick, with its lowest 50% of atoms held. In rev-vdW-DF2's tests of this slab with Cl, CO and an adatom, a finer k-mesh than the energies' moved an energy of adsorption by up to 0.03 eV (1.5%), a wider cell (where the site was the same) by 0.02 eV (0.8%), and more held layers by 0.02 eV (0.9%), where the percentages are of those energies' mean size. ", "method": "Plane-wave PAW DFT in our DFT code. rev-vdW-DF2 made the structures and vibrations, from starts that learned potentials proposed, and r²SCAN+rVV10, optB88-vdW and RPBE are single points on those structures. optB88-vdW is close kin to rev-vdW-DF2, so their agreement shows little. RPBE has no dispersion, so it binds large fragments too weakly, to the slab and to each other. A star marks what is adsorbed. Energies are electronic, with no zero-point energy unless they say so. PET-MAD ran with D3 dispersion. The slab is Mo100, with its lowest 50 atoms held, in a cell of 1.75 nm² by 22.5 Å, with a dipole correction. Its k-mesh is 2×2 shifted for structures and 3×3 for energies, which are extrapolated from a Gaussian smearing of 0.2 eV. Each energy had a search for lower electronic states. rev-vdW-DF2's also tested for a magnet, and the other methods have spin only where it found one. In a bond or a structure the slab's atoms are marked (s) and the layer's (l), and z is from the slab's highest atom under the layer alone. Atoms count as bonded within 1.22 times the sum of their covalent radii plus 0.1 Å, and hollows of different stacking aren't told apart. Wavenumbers are with the slab held still, so by the reduced mass the stretch of a bond to one of its atoms is too low, by up to about half where that atom is much the lighter. The layer is held still too, so the stretch of a heavy atom's bond to one of its light atoms can be several times too low. The layer's copies are spectators, and whatever the equation names is added to them. Every structure has that same count, which stay whole on the slab but are arranged anew, and its energy is taken against the layer alone, as its own search arranged it, which needn't be the lowest way. What is added can squeeze the spectators into the rest of a small cell, which can cost more than on a wide face at this coverage. Only a metal atom that is added, bare or in a complex, may bond to spectators, and not if one of its ligands is their like. Any other bond to one counts as another species, and so as another step. Whether such a layer would form, or last at a process's temperature, isn't tested here. Each reactant and product is at its lowest found, in a cell of its own with the whole layer.", "the_layer_alone_in_rev-vdW-DF2": {"copies_by_their_bonds": {"C to 1 Mo (×3); C to 2 Mo (×2); C to 3 Mo": 2}}, "search": "The learned potential PET-MAD began 18 scans and 40 guesses with the bonds half made, tried tops in 96 further arrangements of the spectators, and refined the lowest. DFT tried 3 of its lowest paths, and a lower one may exist. Moves between sites, of the spectators too, are taken to be faster than the step.", "known_errors": ["Against 15 barriers of small molecules on Ru, Rh, Ir and NiAl, derived from measurements (three are those of functionals that match molecular beams, one of them RPBE), the mean absolute error was 0.41 eV (46% of the mean size) in rev-vdW-DF2, 0.50 (55%) in r²SCAN+rVV10, 0.35 (39%) in optB88-vdW and 0.16 (18%) in RPBE. On average rev-vdW-DF2 put the 7 from the gas 0.56 eV (77%) too low, the 5 splittings on the surface 0.29 eV (31%) too low and the 3 recombinations 0.28 eV (22%) too high. In rev-vdW-DF2, 29 differences between them of over 0.2 eV (0.87 on average) were 58% off, and 86% had the right sign. So rev-vdW-DF2 missed our pass mark (0.2 eV and 25%, with differences under 50% off and 85% right in sign). RPBE met it. Trends between faces are barely tested. No measured case had a halogen, a precursor or a large ligand, or was on Mo or a silicide.", "That check is of clean faces. Among spectators only two values were checked, water's binding among O on Ru and CO's barrier to burning among O on Rh (with 0.44 of a layer, against the measured 0.5), and the mean absolute error was 0.18 eV (20% of the mean size) in rev-vdW-DF2, 0.33 (37%) in r²SCAN+rVV10, 0.18 (21%) in optB88-vdW and 0.27 (30%) in RPBE. These are too few for a pass.", "A lower arrangement may exist. A fragment that is no step's reactant has seldom had such a start.", "Of 161 random states and tops on covered faces, a search twice as long from another seed found one lower by over 0.1 eV for 29 (18%), by 1.12 eV at most, and only a higher one for 25. It found one for 1 of the 2 that had none.", "In 14 random cases with no spin in the narrower cells, VASP's r²SCAN+rVV10 gave the saddles' heights over their two ends within 0.008 eV of this program's on average (1.0% of their mean size), and 0.04 eV at worst."], "outcome": "The top is a saddle that was converged on DFT's forces, with a negative curvature along its mode. DFT relaxations from its two sides gave the structures before and after it. Those could stop at 0.05 eV/Å, so either may be a shelf and no true minimum.", "top_above_the_reactants_eV": {"covered": {"rev-vdW-DF2": 0.77, "r²SCAN+rVV10": 0.79, "optB88-vdW": 0.83, "RPBE": 0.95, "range": "0.18 eV, 22% of their mean size (0.06 eV without RPBE)"}, "clean": {"rev-vdW-DF2": 0.76, "r²SCAN+rVV10": 0.78, "optB88-vdW": 0.82, "RPBE": 0.92}}, "top_above_the_free_molecule_eV": {"covered": {"rev-vdW-DF2": -0.26, "r²SCAN+rVV10": -0.32, "optB88-vdW": -0.2, "RPBE": 0.39, "range": "0.71 eV, 243% of their mean size (0.12 eV without RPBE)", "signs": "differ, but only by RPBE's"}, "clean": {"rev-vdW-DF2": -0.35, "r²SCAN+rVV10": -0.44, "optB88-vdW": -0.3, "RPBE": 0.26}}, "top_above_the_products_eV": {"covered": {"rev-vdW-DF2": 1.65, "r²SCAN+rVV10": 1.74, "optB88-vdW": 1.69, "RPBE": 1.63, "range": "0.11 eV, 7% of their mean size (0.09 eV without RPBE)"}, "clean": {"rev-vdW-DF2": 1.59, "r²SCAN+rVV10": 1.68, "optB88-vdW": 1.64, "RPBE": 1.57}}, "reaction_energy_eV": {"covered": {"rev-vdW-DF2": -0.88, "r²SCAN+rVV10": -0.96, "optB88-vdW": -0.87, "RPBE": -0.69, "range": "0.27 eV, 32% of their mean size (0.09 eV without RPBE)", "signs": "agree"}, "clean": {"rev-vdW-DF2": -0.83, "r²SCAN+rVV10": -0.9, "optB88-vdW": -0.82, "RPBE": -0.65}}, "rise_of_the_top_from_the_clean_face_eV": {"rev-vdW-DF2": 0.1, "r²SCAN+rVV10": 0.12, "optB88-vdW": 0.1, "RPBE": 0.13, "range": "0.03 eV, 27% of their mean size (0.02 eV without RPBE)", "signs": "agree"}, "rates": {"about": "By transition-state theory, at kT/h over the highest in free energy of the top and the two sides, with no tunnelling, diffusion or count of equivalent paths. Where two fragments meet, a constant is per site, and is to be multiplied by both coverages. The adsorbate's atoms vibrate harmonically on a rigid slab, with imaginary modes and those under 50 cm⁻¹ raised to that, which understates the entropy of what is loosely bound. They leave out the layer's own vibrations and the entropy of its arrangements.", "°C": [200, 300, 400], "forward": {"rev-vdW-DF2_zero_point_change_to_the_top_eV": -0.19, "rev-vdW-DF2_prefactor_over_the_top_at_300_°C_per_s": "1.1e+12", "log10_rate_constant_per_s": {"rev-vdW-DF2": [5.7, 6.9, 7.7], "r²SCAN+rVV10": [5.6, 6.7, 7.6], "optB88-vdW": [5.2, 6.4, 7.3], "RPBE": [3.9, 5.3, 6.4], "range": [1.8, 1.6, 1.3], "range_without_RPBE": [0.5, 0.5, 0.4]}}, "backward": {"rev-vdW-DF2_zero_point_change_to_the_top_eV": -0.04, "rev-vdW-DF2_prefactor_over_the_top_at_300_°C_per_s": "1.6e+13", "log10_rate_constant_per_s": {"rev-vdW-DF2": [-4.1, -1.0, 1.2], "r²SCAN+rVV10": [-5.1, -1.8, 0.5], "optB88-vdW": [-4.5, -1.4, 0.9], "RPBE": [-3.9, -0.8, 1.3], "range": [1.2, 1.0, 0.8], "range_without_RPBE": [1.0, 0.8, 0.7]}}, "from_the_gas": {"about": "Of an ideal gas that is trapped at every collision, and then either leaves or takes this step, on 15 sites a nm². It assumes a free way to where the path begins, which may be a ready hole in the layer, so the real chance may be orders of magnitude lower.", "collisions_per_site_and_s_at_10_Pa": [20000.0, 18000.0, 16000.0], "log10_chance_per_collision_if_the_way_in_is_free": {"rev-vdW-DF2": [-0.1, -0.3, -0.6], "r²SCAN+rVV10": [0.0, -0.1, -0.3], "optB88-vdW": [-0.3, -0.6, -0.9], "RPBE": [-6.3, -5.7, -5.2], "range": [6.3, 5.6, 4.9], "range_without_RPBE": [0.3, 0.5, 0.6]}}}, "in_rev-vdW-DF2": {"apart": {"NH3*": "N to 1 Mo", "H*": "H to 3 Mo", "NH2*": "N to 2 Mo"}, "along_the_path": {"before": {"eV_against_the_top_on_the_structures_mesh": -0.6, "parting_N1–H4_Å": 1.03, "bonded": "N to 1 Mo"}, "top": {"eV_against_the_top_on_the_structures_mesh": 0.0, "parting_N1–H4_Å": 1.32, "bonded": "N to 2 Mo; H to 1 Mo"}, "after": {"eV_against_the_top_on_the_structures_mesh": -1.57, "parting_N1–H4_Å": 2.41, "bonded": "N to 2 Mo; H to 3 Mo"}}, "at_the_top": {"bonds_to_the_slab_Å": {"N1–Mo(s)": [2.26, 2.41], "H4–Mo(s)": [1.94]}, "own_bonds_Å": {"N1–H2": 1.03, "N1–H3": 1.03, "N1–H4": 1.32}, "bader_charge_e": -0.34, "bader_charges_e": {"N1": -1.12, "H2": 0.36, "H3": 0.37, "H4": 0.06}, "work_function_eV": {"the_layer_alone": 4.02, "with_it": 3.8}, "wavenumbers_cm-1": "1278i 152 213 366 427 534 794 1009 1409 1552 3267 3358", "to_the_nearest_spectators_Å": ["H4–H(l) 3.02", "N1–H(l) 3.26"], "structure_Å": "N1 0.00 0.00 1.79; H2 -0.56 -0.64 2.37; H3 0.69 0.46 2.41; H4 -1.08 0.70 1.49; Mo(s) 0.73 -1.06 -0.06; Mo(s) -0.28 1.46 -0.10; H(l) -3.93 0.91 2.47; H(l) 1.35 -2.85 2.61"}}, "notes": ["Some of the clean face's values are from a cell of another width."], "doubts": ["The barrier to getting through the layer from the gas has no estimate here, and may be what limits this step."], "run_times": ["a search for a fragment's layers with the learned potential PET-MAD (172 atoms): 2,164 s on 16 vCPUs (Intel Xeon).", "anneals by molecular dynamics, and relaxations with a learned potential, and not DFT (124 atoms): 101 s on one shared H100.", "relaxations with a learned potential, and not DFT (124 atoms): 2 s on one shared H100.", "rev-vdW-DF2 relaxation of a slab in our DFT code, 4 runs (124 atoms): 256 to 274 s each on 16 vCPUs (AMD EPYC).", "rev-vdW-DF2 single point on a slab in our DFT code, with a search for lower electronic states, 4 runs (124 to 128 atoms): 50 to 653 s each on 16 vCPUs (AMD EPYC, Intel Xeon).", "a search for a fragment's poses with the learned potential PET-MAD (104 atoms): 131 s on 16 vCPUs (Intel Xeon).", "a search for a step's saddles with the learned potential PET-MAD, 2 runs (104 to 128 atoms): 1,220 to 1,687 s each on 16 vCPUs (AMD EPYC).", "a search for a fragment's poses among spectators with the learned potential PET-MAD (128 atoms): 375 s on 16 vCPUs (AMD EPYC).", "rev-vdW-DF2 search for a saddle and its ends in our DFT code, with the learned potential PET-MAD choosing the steps (128 atoms): 3,074 s on 16 vCPUs (Intel Xeon).", "r²SCAN+rVV10 single point on a slab in our DFT code, with a search for lower electronic states, 2 runs (124 to 128 atoms): 236 to 691 s each on 16 vCPUs (AMD EPYC, Intel Xeon).", "optB88-vdW single point on a slab in our DFT code, with a search for lower electronic states, 2 runs (124 to 128 atoms): 100 to 261 s each on 16 vCPUs (AMD EPYC, Intel Xeon).", "RPBE single point on a slab in our DFT code, with a search for lower electronic states, 2 runs (124 to 128 atoms): 72 to 161 s each on 16 vCPUs (AMD EPYC, Intel Xeon).", "rev-vdW-DF2 force constants of an adsorbate by finite differences in our DFT code (128 atoms): 1,704 s on 16 vCPUs (Intel Xeon)."]}